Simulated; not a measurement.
{"title": "On fluorinated rutile SnO₂(110), with 9.3 F per nm², one Sn atom takes 1 C₂H₅ in exchange for the surface's halide", "sort": "ligand exchange", "process": "A model of a step in thermal atomic layer etching. Materials and reagents are varied systematically, so this pair needn't be a known or workable etch.", "surface": "fluorinated rutile SnO₂(110), with 9.3 F per nm². The reacting atom is one of the top Sn atoms, chosen for its bonds to F. It starts with 5 O and 1 F as neighbours, of which 1 F is terminal.", "notation": "Each energy is that of its equation's right side less the left, so it's negative where energy is released. What isn't in square brackets is a gas.", "series": [{"series": "On fluorides and fluorinated surfaces, a metal atom takes 1 C₂H₅ in exchange for the surface's halide", "what_changes": "the surface", "here": "fluorinated rutile SnO₂(110), with 9.3 F per nm²"}, {"series": "On fluorinated rutile SnO₂(110), with 9.3 F per nm², one Sn atom takes 1 of an anionic ligand in exchange for the surface's halide", "what_changes": "the ligand", "here": "C₂H₅"}, {"series": "On fluorinated rutile SnO₂(110), with 9.3 F per nm², one Sn atom takes one C₂H₅ after another", "what_changes": "their number", "here": 1}], "method": {"slab": "The slab was cut from the bulk crystal, with 4 trilayers, of which the lowest 2 are held. Some of the top layer's O were each exchanged for two F, at places that were sought with the learned potential PET-MAD and ranked in r²SCAN+rVV10. Its back has the same ending, which is held too. For this record DFT relaxed all but the 78 held atoms of the slab's 156 (Sn₄₈O₈₄F₂₄), in a periodic cell of 11.71 by 11.71 Å at 70° (1.29 nm²) that is 35 Å high.", "dft": "Plane-wave PAW DFT in our DFT code, with a cutoff of 570 eV (around which the plane waves fade out), the Γ point alone, Gaussian smearing of 0.02 eV and a dipole correction. Each gas is one molecule in a box, at the same cutoff. Structures were converged on r²SCAN+rVV10's own forces, to 0.03 eV/Å unless a doubt says otherwise, by our optimiser, in which a learned potential only chooses the next point. Each energy is then a single point with a search for lower electronic states, magnetic ones included. The values in HSE06-D3(BJ), rev-vdW-DF2, RPBE and ωB97M-V are such single points on r²SCAN+rVV10's structures, and not those methods' own minima or saddles. RPBE has no dispersion term, so can put a state that dispersion binds, as it does a large adsorbed molecule, far too high.", "search": "Each changed surface was searched with the potential PET-MAD-S 1.6, learned from r²SCAN without spin, with D3(BJ) added, in 144 to 768 relaxations from random starts, short hot dynamics, ligands placed anew and hops of anions. Only forms in which every ligand is whole and bonded to the reacting atom, and no other metal atom has moved by over 1.6 Å, were counted. Those counts include a deeper search, from new starts and with more moves of anions, for the surface without its Sn atom and 4 F. The vacancy was also searched without the limit on moves, which gained 0.1 eV at most. Molecules' shapes and spins were searched with the learned potential OrbMol-v2. DFT relaxed the lowest one or few of each, and its own lowest is given. A lower form may exist."}, "known_errors": ["This sort missed our check against the temperatures at which chlorosilanes and TiCl₄ begin to etch fluoride powders, which tests only an order. Over 17 cases, the energy of an atom's whole removal from one flat face in r²SCAN+rVV10 put 28 of 38 like pairs (74%) in the measured order, where the mark was 75% and chance gives 50%. Those cases rest on seven slabs, and no other ligand or sort of surface was tested.", "A search with twice the effort and another seed led DFT to a form of one of the changed surfaces over 0.1 eV lower in 11 of 46 repeated cases (by up to 1.33 eV). Those repeats were made without any deeper search. On halides, slabs with 1.5 to 2.1 times the atoms changed 12 cases' energies by 0.076 eV on average (2.1% of their mean size), and by at most 0.22. VASP, on the same structures and where it found the same total moments, changed 26 cases' energies by 0.035 eV on average (1.3% of their mean size), and by at most 0.18. A finer k-mesh changed 24 cases' energies by 0.007 eV on average (0.2% of their mean size), and by at most 0.08.", "With two or more ligands on the atom, one search alone can miss a far lower form. ", "Molecules and crystals passed our check of the changes between like cases, against measured or tabulated enthalpies, which include the vibrations that these energies lack. r²SCAN+rVV10's mean errors, with their shares of the enthalpies' mean size, were 0.17 eV (5%) for 19 sublimations of halides, 0.10 eV (9%) for 13 gaseous dimers and adducts, 0.31 eV (33%) for 9 gas reactions that each exchange two to four F for Cl (half of it from InF₃ alone) and 0.33 eV (35%) for 4 reactions that form gaseous acetylacetonates. In the first two groups its values mostly lie above the enthalpies. On r²SCAN+rVV10's structures the four shares were 4, 8, 50 and 52% in HSE06-D3(BJ); 11, 10, 39 and 46% in rev-vdW-DF2; 43, 42, 41 and 53% in RPBE; 4, 5, 35 and 24% in ωB97M-V.", "Energies are electronic ones, extrapolated to no smearing, with no zero-point, thermal or entropy terms and no spin–orbit coupling. They hold for this slab and coverage, and the slab's size wasn't varied for this case.", "These are differences between minima. No barrier was calculated, nor any decomposition of the ligands, and each gas is the one written molecule, though some would condense or form larger ones."], "doubts": ["Binding on this face changes with the number of layers. On the bare slab, split water is bound about 0.1 eV (6%) more weakly than with five or six."], "values": [{"quantity": "energy to take up the last ligand from its acid", "definition": "[the starting surface] + C₂H₆ → [the surface with 1 C₂H₅ on its Sn atom and 1 F fewer] + HF", "eV": {"r²SCAN+rVV10": 0.46, "HSE06-D3(BJ)": 0.28, "rev-vdW-DF2": 0.26, "RPBE": 0.68}, "agreement": "The 3 methods with dispersion agree on the sign, and span 0.20 eV, or 43% of r²SCAN+rVV10's value. RPBE, without dispersion, has the same sign as r²SCAN+rVV10."}, {"quantity": "energy for the atom to leave with its ligands", "definition": "[the surface with 1 C₂H₅ on its Sn atom and 1 F fewer] → [the surface without its Sn atom and 4 F] + SnF₃(C₂H₅)", "eV": {"r²SCAN+rVV10": 5.79, "HSE06-D3(BJ)": 5.61, "rev-vdW-DF2": 4.62, "RPBE": 2.27}, "agreement": "The 3 methods with dispersion agree on the sign, and span 1.17 eV, or 20% of r²SCAN+rVV10's value. RPBE, without dispersion, has the same sign as r²SCAN+rVV10."}, {"quantity": "energy for the atom to leave as its plain halide", "definition": "[the starting surface] → [the surface without its Sn atom and 4 F] + SnF₄", "eV": {"r²SCAN+rVV10": 5.96, "HSE06-D3(BJ)": 5.73, "rev-vdW-DF2": 4.69, "RPBE": 2.67, "ωB97M-V": 5.98}, "agreement": "The 4 methods with dispersion agree on the sign, and span 1.29 eV, or 22% of r²SCAN+rVV10's value. RPBE, without dispersion, has the same sign as r²SCAN+rVV10."}, {"quantity": "energy of the whole removal from this site", "definition": "[the starting surface] + C₂H₆ → [the surface without its Sn atom and 4 F] + SnF₃(C₂H₅) + HF", "eV": {"r²SCAN+rVV10": 6.26, "HSE06-D3(BJ)": 5.89, "rev-vdW-DF2": 4.88, "RPBE": 2.95, "ωB97M-V": 6.2}, "agreement": "The 4 methods with dispersion agree on the sign, and span 1.38 eV, or 22% of r²SCAN+rVV10's value. RPBE, without dispersion, has the same sign as r²SCAN+rVV10."}, {"quantity": "energy to take up the last ligand from another reagent", "definition": "[the starting surface] + Zn(C₂H₅)₂ → [the surface with 1 C₂H₅ on its Sn atom and 1 F fewer] + ZnF(C₂H₅)", "eV": {"r²SCAN+rVV10": -0.86, "HSE06-D3(BJ)": -0.94, "rev-vdW-DF2": -1.0, "RPBE": -0.61}, "agreement": "The 3 methods with dispersion agree on the sign, and span 0.14 eV, or 16% of r²SCAN+rVV10's value. RPBE, without dispersion, has the same sign as r²SCAN+rVV10."}, {"quantity": "energy of the whole removal from this site by that reagent", "definition": "[the starting surface] + Zn(C₂H₅)₂ → [the surface without its Sn atom and 4 F] + SnF₃(C₂H₅) + ZnF(C₂H₅)", "eV": {"r²SCAN+rVV10": 4.94, "HSE06-D3(BJ)": 4.67, "rev-vdW-DF2": 3.61, "RPBE": 1.67, "ωB97M-V": 4.94}, "agreement": "The 4 methods with dispersion agree on the sign, and span 1.33 eV, or 27% of r²SCAN+rVV10's value. RPBE, without dispersion, has the same sign as r²SCAN+rVV10."}], "notes": ["In the search for the surface with 1 C₂H₅ on its Sn atom and 1 F fewer, the learned potential met a form 0.32 eV below its own lowest, in which a ligand broke up or bonded to another atom than a metal's, and which DFT didn't calculate. That form was passed over, so the state may be metastable."], "states": {"about": "All of these are r²SCAN+rVV10's, unless a key names another method. An atom's number is its place in the cell, and a bonded neighbour is any atom within about 1.3 times the sum of the covalent radii. A slab's gap and edges are those of the whole thin slab at its k-points, surface states and underside included, so they aren't the material's own. Where a molecule has no bound empty level, its LUMO is a state of its box. The dipole is the whole cell's, and is positive where its positive end is on top. Numbers differ from state to state. Positions are those of the reacting atom, its ligands and their bonded neighbours, or of the atoms around a vacancy, with the vacuum along +z.", "each": [{"state": "the starting surface", "formula": "Sn₄₈O₈₄F₂₄", "bonded_neighbours_Å": {"Sn139": "F151 1.90, O109 2.09, O123 2.09, O131 2.09, O127 2.09, O121 2.09"}, "bonds_that_tie_it_to_the_surface_Å": {"Sn139": [2.09, 2.09, 2.09, 2.09, 2.09]}, "bader_charges_e": {"Sn139": 2.65}, "gap_eV": {"r²SCAN+rVV10": 2.17, "HSE06-D3(BJ)": 3.29}, "band_edges_from_the_vacuum_eV": {"r²SCAN+rVV10": {"highest_filled": -9.93, "lowest_empty": -7.76}, "HSE06-D3(BJ)": {"highest_filled": -10.93, "lowest_empty": -7.64}}, "dipole_e_Å": -0.01, "positions_Å": "O109 7.16 0.92 16.07; O121 9.24 0.74 18.04; O123 6.62 -1.09 18.04; O127 5.08 1.10 18.04; O131 7.70 2.94 18.04; Sn139 7.16 0.92 18.15; F151 7.16 0.92 20.05"}, {"state": "the surface with 1 C₂H₅ on its Sn atom and 1 F fewer", "formula": "Sn₄₈C₂H₅O₈₄F₂₃", "other_starts_relaxed_by_dft_lie_higher_by_eV": [0.0], "bonded_neighbours_Å": {"Sn139": "O123 2.14, O121 2.14, O127 2.15, O131 2.15, O109 2.16, C156 2.17"}, "bonds_that_tie_it_to_the_surface_Å": {"Sn139": [2.14, 2.14, 2.15, 2.15, 2.16]}, "ligands'_bonds_to_metal_atoms_Å": ["C₂H₅: C156–Sn139 2.17"], "rise_from_its_starting_place_Å": 0.14, "bader_charges_e": {"Sn139": 2.26, "C156": -0.32, "sum over the ligands": -0.11}, "gap_eV": {"r²SCAN+rVV10": 1.13, "HSE06-D3(BJ)": 1.77}, "band_edges_from_the_vacuum_eV": {"r²SCAN+rVV10": {"highest_filled": -8.11, "lowest_empty": -6.97}, "HSE06-D3(BJ)": {"highest_filled": -8.65, "lowest_empty": -6.88}}, "dipole_e_Å": 0.54, "positions_Å": "O109 7.16 0.92 16.13; O121 9.27 0.74 18.07; O123 6.61 -1.12 18.07; O127 5.03 1.10 18.01; O131 7.72 2.98 18.01; Sn139 7.15 0.93 18.29; C156 7.02 1.12 20.45; C157 7.73 0.05 21.25; H158 5.95 1.12 20.62; H159 7.44 2.11 20.63; H160 7.33 -0.94 21.05; H161 7.58 0.26 22.31; H162 8.81 0.05 21.07"}, {"state": "C₂H₆", "formula": "C₂H₆", "bonded_neighbours_Å": {"H1": "C2 1.09"}, "bader_charges_e": {"H1": -0.02, "C2": 0.06}}, {"state": "HF", "formula": "HF", "bonded_neighbours_Å": {"H1": "F2 0.92"}, "bader_charges_e": {"H1": 0.72, "F2": -0.72}}, {"state": "the surface without its Sn atom and 4 F", "formula": "Sn₄₇O₈₄F₂₀", "other_starts_relaxed_by_dft_lie_higher_by_eV": [0.21, 0.46], "bonded_neighbours_Å": {"O109": "Sn85 1.97, Sn90 1.98", "O121": "Sn135 1.94, Sn143 1.95", "O131": "Sn136 1.94, Sn143 1.95", "O123": "Sn139 1.95, Sn133 1.95", "O127": "Sn139 1.95, Sn134 1.95", "Sn139": "O123 1.95, O127 1.95, O110 2.01, O126 2.16, O129 2.16", "Sn143": "O131 1.95, O121 1.95, O111 2.01, O122 2.11, O132 2.11", "Sn133": "O123 1.95, O128 2.04, O117 2.05, O115 2.06, F144 2.09, F149 2.15"}, "gap_eV": {"r²SCAN+rVV10": 1.68, "HSE06-D3(BJ)": 2.74}, "dipole_e_Å": 1.01, "positions_Å": "O109 7.17 0.92 16.01; O121 9.44 0.78 18.42; O123 6.51 -1.29 18.44; O127 4.86 1.07 18.44; O131 7.81 3.11 18.42; Sn133 7.75 -2.73 18.02; Sn139 4.66 -0.83 18.03; Sn143 9.67 2.67 18.02"}, {"state": "SnF₃(C₂H₅)", "formula": "SnC₂H₅F₃", "bonded_neighbours_Å": {"Sn1": "F2 1.91, F3 1.91, F4 1.91, C5 2.13"}, "bader_charges_e": {"Sn1": 2.32, "F2": -0.72, "F3": -0.72, "F4": -0.72, "C5": -0.33}, "homo_lumo_gap_eV": {"r²SCAN+rVV10": 5.83, "HSE06-D3(BJ)": 6.79}, "positions_Å": "Sn1 8.55 7.36 8.09; F2 9.98 6.31 7.41; F3 7.06 6.17 8.08; F4 8.96 7.55 9.95; C5 8.15 9.21 7.11; C6 6.91 9.89 7.68; H7 8.05 8.97 6.05; H8 9.05 9.81 7.23; H9 6.02 9.27 7.56; H10 6.73 10.83 7.16; H11 7.02 10.12 8.74"}, {"state": "SnF₄", "formula": "SnF₄", "bonded_neighbours_Å": {"Sn1": "F5 1.88, F4 1.88, F2 1.88, F3 1.88"}, "bader_charges_e": {"Sn1": 2.72, "F5": -0.68}}, {"state": "Zn(C₂H₅)₂", "formula": "ZnC₄H₁₀", "bonded_neighbours_Å": {"Zn1": "C2 1.93, C9 1.93"}, "bader_charges_e": {"Zn1": 0.78, "C9": -0.31}}, {"state": "ZnF(C₂H₅)", "formula": "ZnC₂H₅F", "bonded_neighbours_Å": {"Zn1": "F2 1.74, C3 1.90"}, "bader_charges_e": {"Zn1": 0.99, "F2": -0.72, "C3": -0.27}}]}, "run_times": ["r²SCAN+rVV10 relaxation in our DFT code, with the learned potential PET-MAD choosing the steps, 8 runs (151 to 162 atoms): 72 to 318 s each on 16 vCPUs (AMD EPYC, Intel Xeon).", "r²SCAN+rVV10 single point in our DFT code, with a search for lower electronic states, 8 runs (151 to 162 atoms): 98 to 405 s each on 16 vCPUs (AMD EPYC, Intel Xeon, Intel Xeon Platinum 8488C).", "search for low forms with the learned potential PET-MAD and D3(BJ), 5 runs (151 to 162 atoms): 2,344 to 5,797 s each on 16 vCPUs (AMD EPYC, Intel Xeon).", "search for low forms with the learned potential PET-MAD and D3(BJ) (156 atoms): 2,001 s on 32 vCPUs (Intel Xeon).", "rev-vdW-DF2 single point in our DFT code, with a search for lower electronic states, 4 runs (151 to 162 atoms): 67 to 197 s each on 16 vCPUs (AMD EPYC, AMD EPYC 9755, Intel Xeon).", "RPBE single point in our DFT code, with a search for lower electronic states, 4 runs (151 to 162 atoms): 55 to 121 s each on 16 vCPUs (AMD EPYC, AMD EPYC 9755, Intel Xeon).", "HSE06-D3(BJ) single point in our DFT code, with a search for lower electronic states (156 atoms): 15 s on one H200.", "ωB97M-V single point in our DFT code, with a search for lower electronic states (156 atoms): 35 s on one H200.", "HSE06-D3(BJ) single point in our DFT code, with a search for lower electronic states (162 atoms): 21 s on one H100.", "search for a molecule's low forms with the learned potential OrbMol-v2, 6 runs (2 to 15 atoms): 11 to 43 s each on 8 vCPUs (AMD EPYC, Intel Xeon).", "r²SCAN+rVV10 relaxation of a molecule in our DFT code, with the learned potential OrbMol-v2 choosing the steps, 6 runs (2 to 15 atoms): 12 to 27 s each on 16 vCPUs (AMD EPYC, Intel Xeon).", "r²SCAN+rVV10 single point of a molecule in our DFT code, with a search for lower electronic states, 6 runs (2 to 15 atoms): 32 to 129 s each on 8 vCPUs (AMD EPYC, Intel Xeon).", "rev-vdW-DF2 single point of a molecule in our DFT code, with a search for lower electronic states, 6 runs (2 to 15 atoms): 18 to 107 s each on 8 vCPUs (AMD EPYC, Intel Xeon).", "RPBE single point of a molecule in our DFT code, with a search for lower electronic states, 6 runs (2 to 15 atoms): 9 to 67 s each on 8 vCPUs (AMD EPYC, Intel Xeon).", "HSE06-D3(BJ) single point of a molecule in our DFT code, with a search for lower electronic states, 2 runs (2 to 8 atoms): 19 to 24 s each on 8 vCPUs (AMD EPYC).", "ωB97M-V single point of a molecule in our DFT code, with a search for lower electronic states, 2 runs (2 to 8 atoms): 65 to 66 s each on 8 vCPUs (AMD EPYC).", "HSE06-D3(BJ) single point in our DFT code, with a search for lower electronic states, 2 runs (151 atoms): 732 to 964 s each on 16 vCPUs (AMD EPYC, Intel Xeon).", "ωB97M-V single point in our DFT code, with a search for lower electronic states, 2 runs (151 atoms): 1,204 to 1,850 s each on 16 vCPUs (AMD EPYC, Intel Xeon).", "HSE06-D3(BJ) single point of a molecule in our DFT code, with a search for lower electronic states (11 atoms): 10 s on one H100.", "ωB97M-V single point of a molecule in our DFT code, with a search for lower electronic states (11 atoms): 18 s on one H100.", "HSE06-D3(BJ) single point of a molecule in our DFT code, with a search for lower electronic states, 3 runs (5 to 15 atoms): 10 to 13 s each on one H200.", "ωB97M-V single point of a molecule in our DFT code, with a search for lower electronic states, 3 runs (5 to 15 atoms): 13 to 20 s each on one H200."]}